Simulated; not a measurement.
{"formula": "Nb6FePd", "space_group": "I4/mmm", "property": "magnetic ground state among collinear orders", "method": {"name": "r²SCAN", "program": "dft", "known_error": "On metals of V to Ni other than oxides and halides in our tests, it told rightly whether a magnet has a net moment or is an antiferromagnet in 82 of 96, made strong magnets' net moments 14% too large on average, and gave moments to 13 of 22 that have no magnetic order. Its competing phases and elements may have used any of our builds. Put on one zero, their energies agreed within 0.13 meV per atom in nine of ten, but about one magnetic run in fifty ended in another state."}, "notes": ["The moments are spins alone, and a site's is that within a sphere whose radius is about 0.4 of its atom's shortest bond.", "A label such as Nb1 counts that element's sites, in the structure's order.", "r²SCAN puts the magnetic metals Cr, Fe and Co too low in energy beside many of their compounds, so one that has been made can seem unstable, most of all where that element is among its competing phases.", "Plain r²SCAN's moments in the antiferromagnetic metals that we tested were about right where the measured ones are large, but 1 to 2 μB too high where those are about 2 μB or less. Plain r²SCAN also gives moments, small or large, to many metals that have no magnetic order."], "caution": "Some of these results are doubtful; see the notes after them.", "values": {"magnetic_order": "antiferromagnetic", "kind_of_order_is_decided_in_this_method": true, "net_moment_μB_per_formula_unit": 0.0, "site_moments_μB": {"Nb1": [0.07, -0.07], "Nb2": [0.25, -0.25], "Fe": [2.55, -2.55], "Pd": [0.07, -0.07]}, "list_of_orders": [{"order": "the ground state's order (spins opposed in none of the Fe–Fe pairs at 4.65 Å and all at 7.08 Å)", "energy_meV_per_magnetic_atom": -19.1}, {"order": "spins opposed in half of the Fe–Fe pairs at 4.65 Å and half at 7.08 Å", "energy_meV_per_magnetic_atom": -4.0}, {"order": "parallel spins", "energy_meV_per_magnetic_atom": 0}, {"order": "spins opposed in all of the Fe–Fe pairs at 4.65 Å and half at 7.08 Å", "energy_meV_per_magnetic_atom": 8.5}]}, "structure": {"cell": {"a": 4.656, "c": 12.51}, "sites": [["Nb", "4e", 0, 0, 0.2466], ["Nb", "8g", 0, 0.5, 0.1233], ["Fe", "2a", 0, 0, 0], ["Pd", "2b", 0, 0, 0.5]], "relaxed_in": "r²SCAN", "starting_structure": "a calculated one from the Alexandria database"}, "ground_state": {"method": "r²SCAN", "program": "dft", "energy_above_hull_meV_per_atom": 102}, "notes_on_the_results": {"notes": ["By their coarse meshes of k-points, the list's energies can be several meV off.", "Spins are parallel out to 6.59 Å, and opposed in all of the Fe–Fe pairs at 7.07 Å and in none at 9.31 Å. The spins form alternating (001) layers, 6.3 Å apart.", "This is the lowest state found from five collinear starts. The list's distances and energies, per Fe, are from rougher runs with fewer k-points, on the structure relaxed from parallel spins. With the two compared states relaxed and with the full k-points, this state lies 17.8 meV per Fe below parallel spins. The list leaves out the state without moments, which lies at +488."]}}